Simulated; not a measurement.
{"conductor": "IrSi (MnP type)", "space_group": "Pnma (62)", "shape": "a free-standing (101) film with both faces ending in Ir that, as cut, lies 0.21 Å above the next layer, of Si", "atoms_in_the_bare_cut's_repeat": "Ir12Si12", "nominal_thickness_nm_at_r²SCAN's_lattice": 1.25, "series": ["The (101) films of IrSi (MnP type) with both faces ending in Ir that, as cut, lies 0.21 Å above the next layer, of Si", "Conductors' bare films of about 1.15 nm in thickness"], "about": "The ballistic conductance counts the channels that are open along the current, with the atoms at rest. It's the most that this perfect periodic structure could pass, with ideal contacts, and isn't a resistivity: a real line conducts far less once it's longer than a mean free path, and roughness can scatter its surface's states most.", "method": "Plane-wave PAW DFT in VASP, in r²SCAN, PBEsol, RPBE and PBEsol+SOC, at 450 eV, with the datasets Si and Ir, about 15 Å of vacuum and no dipole correction. The structure is r²SCAN's, and in PBEsol and RPBE it's scaled evenly to that method's own bulk volume, without being relaxed again. PBEsol+SOC adds spin–orbit coupling to PBEsol's converged potential, without further self-consistency. The self-consistent run, which gives the work function, has a Gaussian smearing of 0.06 eV, and k-points that span 60 Å or more. In its fixed potential we took the bands and their slopes at 84 k-points in r²SCAN. Our own script then continued each level linearly across its cell of that mesh, found the chemical potential at 300 K, and averaged the number of open channels over the electrons' energies. The bulk's values are calculated likewise, along the same direction. The nominal thickness is that of a layer that holds the conductor's atoms at the bulk's mean volume for an atom. The excess energy is at 0 K, over as much of the bulk crystal as its atoms make. 1 fΩ m² is 10⁻¹⁵ Ω m², and one quantum is 77.5 µS.", "structure_found_by": "It's a flat cut through the crystal. It keeps r²SCAN's bulk lattice along its plane, in the shortest repeat. PBEsol relaxed all its atoms, both as cut and from a shaken start with no symmetry. The shaken one ended no lower, to within 8 meV, so r²SCAN then relaxed the other. Longer repeats and other packings weren't searched, so it needn't be the lowest form, and a real film might reconstruct or break up. r²SCAN's relaxation has 0.1 eV of smearing, and k-points that span 40 Å or more. With those it also tried a start with parallel moments and one with mixed signs. The cell is 0.006 eV lower with moments, so it was relaxed again with them, and the other methods start from those. Each method's final run also started from larger moments, whose state is taken, with no further relaxation, if it's over 3 meV lower. Another magnetic order may be lower still.", "tests": "Our sums gave free electrons' exact conductance within 1% in one, two and three dimensions, but they can miscount at a node or a small gap, usually upwards, unless the mesh there is very fine. Several metals' bulk conductances are within about 1% of those that a second code, our DFT code, gave by another method, and CoSi's and CuAl2's within 3%. A finer mesh moved most tested bulks' by at most about 1%. In seven films, of Cu, Ru, Mo, NiAl, MoP, CoSi and NbAs, a cutoff of 600 eV, 5 Å more vacuum, denser k-points or a finer mesh for the bands moved r²SCAN's conductance by at most 1.1%, its excess energy by 0.4% and its work function by 0.03 eV (0.7%). ", "lab_check": "The conductance hasn't been checked against measurements. The work functions missed our check, on 24 clean faces of ten elements, in films of 1.5 nm or more, against Derry, Kern and Worth's recommended values (as arXiv:1902.07811 quotes them). On average r²SCAN's were 0.28 eV (5.9%) off, PBEsol's 0.20 eV (4.2%) and RPBE's 0.41 eV (8.7%), mostly too low, where our mark was 5%. Their changes between faces were 38 to 43% off, against a mark of 35%, though about 89% had the right sign.", "doubts": ["Some of these results are doubtful; see the notes after them."], "results": {"r²SCAN": {"ballistic_conductance_along": {"[010]": {"in_quanta_of_2e2_over_h_per_nm_of_width": 9.52, "per_area_of_the_cross_section_per_fOhm_m2": 0.591, "the_bulk's_per_fOhm_m2": 0.681, "over_the_bulk's": 0.869, "quanta_with_the_chemical_potential_shifted_by_eV": {"-0.2": 9.49, "-0.1": 10.8, "+0.1": 9.62, "+0.2": 9.56}, "percent_in_the_up_spin": 53, "conductivity_over_the_bulk's_if_all_states_had_one_lifetime": 0.695}, "[10-1]": {"in_quanta_of_2e2_over_h_per_nm_of_width": 4.13, "per_area_of_the_cross_section_per_fOhm_m2": 0.257, "the_bulk's_per_fOhm_m2": 0.259, "over_the_bulk's": 0.991, "quanta_with_the_chemical_potential_shifted_by_eV": {"-0.2": 5.9, "-0.1": 5.06, "+0.1": 2.97, "+0.2": 2.98}, "percent_in_the_up_spin": 46, "conductivity_over_the_bulk's_if_all_states_had_one_lifetime": 0.829}}, "density_of_states_at_the_chemical_potential_per_eV_and_atom_of_the_conductor": 0.399, "the_bulk's_density_of_states": 0.323, "work_function_eV": 4.63, "excess_energy_eV_per_atom": 0.341, "excess_energy_per_nominal_surface_J_m2": 2.4, "moments_in_the_atoms'_spheres_muB": {"least": -0.01, "most": 0.16, "sum": 0.4}}, "PBEsol": {"lengths_scaled_by": 0.9965, "ballistic_conductance_along": {"[010]": {"in_quanta_of_2e2_over_h_per_nm_of_width": 10.1, "per_area_of_the_cross_section_per_fOhm_m2": 0.631, "the_bulk's_per_fOhm_m2": 0.693, "over_the_bulk's": 0.91, "quanta_with_the_chemical_potential_shifted_by_eV": {"-0.2": 8.61, "-0.1": 10.2, "+0.1": 10.3, "+0.2": 10.3}, "conductivity_over_the_bulk's_if_all_states_had_one_lifetime": 0.711}, "[10-1]": {"in_quanta_of_2e2_over_h_per_nm_of_width": 4.25, "per_area_of_the_cross_section_per_fOhm_m2": 0.265, "the_bulk's_per_fOhm_m2": 0.271, "over_the_bulk's": 0.976, "quanta_with_the_chemical_potential_shifted_by_eV": {"-0.2": 5.86, "-0.1": 4.94, "+0.1": 3.36, "+0.2": 3.42}, "conductivity_over_the_bulk's_if_all_states_had_one_lifetime": 0.793}}, "density_of_states_at_the_chemical_potential_per_eV_and_atom_of_the_conductor": 0.48, "the_bulk's_density_of_states": 0.352, "work_function_eV": 4.73, "excess_energy_eV_per_atom": 0.358, "excess_energy_per_nominal_surface_J_m2": 2.54, "moments_in_the_atoms'_spheres_muB": "none"}, "RPBE": {"lengths_scaled_by": 1.0094, "ballistic_conductance_along": {"[010]": {"in_quanta_of_2e2_over_h_per_nm_of_width": 10.1, "per_area_of_the_cross_section_per_fOhm_m2": 0.619, "the_bulk's_per_fOhm_m2": 0.676, "over_the_bulk's": 0.916, "quanta_with_the_chemical_potential_shifted_by_eV": {"-0.2": 8.48, "-0.1": 10.3, "+0.1": 9.84, "+0.2": 9.77}, "conductivity_over_the_bulk's_if_all_states_had_one_lifetime": 0.728}, "[10-1]": {"in_quanta_of_2e2_over_h_per_nm_of_width": 4.28, "per_area_of_the_cross_section_per_fOhm_m2": 0.263, "the_bulk's_per_fOhm_m2": 0.267, "over_the_bulk's": 0.986, "quanta_with_the_chemical_potential_shifted_by_eV": {"-0.2": 6.04, "-0.1": 5.07, "+0.1": 3.26, "+0.2": 3.18}, "conductivity_over_the_bulk's_if_all_states_had_one_lifetime": 0.842}}, "density_of_states_at_the_chemical_potential_per_eV_and_atom_of_the_conductor": 0.48, "the_bulk's_density_of_states": 0.371, "work_function_eV": 4.5, "excess_energy_eV_per_atom": 0.287, "excess_energy_per_nominal_surface_J_m2": 1.99, "moments_in_the_atoms'_spheres_muB": "none"}, "PBEsol+SOC": {"lengths_scaled_by": 0.9965, "ballistic_conductance_along": {"[010]": {"in_quanta_of_2e2_over_h_per_nm_of_width": 10.5, "per_area_of_the_cross_section_per_fOhm_m2": 0.654, "the_bulk's_per_fOhm_m2": 0.68, "over_the_bulk's": 0.963, "quanta_with_the_chemical_potential_shifted_by_eV": {"-0.2": 6.56, "-0.1": 8.16, "+0.1": 10.5, "+0.2": 9.49}, "conductivity_over_the_bulk's_if_all_states_had_one_lifetime": 0.615}, "[10-1]": {"in_quanta_of_2e2_over_h_per_nm_of_width": 5.03, "per_area_of_the_cross_section_per_fOhm_m2": 0.314, "the_bulk's_per_fOhm_m2": 0.262, "over_the_bulk's": 1.2, "quanta_with_the_chemical_potential_shifted_by_eV": {"-0.2": 5.31, "-0.1": 5.02, "+0.1": 4.33, "+0.2": 4.33}, "conductivity_over_the_bulk's_if_all_states_had_one_lifetime": 0.909}}, "density_of_states_at_the_chemical_potential_per_eV_and_atom_of_the_conductor": 0.59, "the_bulk's_density_of_states": 0.356}}, "agreement_on_the_conductance_per_area": {"[010]": {"range_across_methods_as_percent_of_their_mean": 10, "it_is": "below the bulk's in every method"}, "[10-1]": {"range_across_methods_as_percent_of_their_mean": 21, "it_is": "within 3% of the bulk's in at least one method"}}, "inside_the_film": {"about": "In r²SCAN. The shares of the conductance along [010] weigh each state by its projections on the atoms' spheres, which favour d orbitals.", "layers": 18, "spacings_of_the_top_layers_in_the_bulk_and_here_A": [[0.207, 0.051], [0.525, 0.489], [0.987, 1.049]], "percent_of_the_conductance_by_layer_from_the_top": [["Ir2", 13.6], ["Si", 1.1], ["Si", 1.0], ["Si", 0.6], ["Si", 0.8], ["Ir2", 16.5], ["Ir2", 15.0], ["Si", 0.8], ["Si", 0.7], ["Si", 0.7], ["Si", 0.8], ["Ir2", 15.0], ["Ir2", 16.5], ["Si", 0.8], ["Si", 0.6], ["Si", 1.0], ["Si", 1.1], ["Ir2", 13.6]]}, "structure_in_r²SCAN": {"repeat_A": [[3.2566, 0.0, 0.0], [0.0, 8.3786, 0.0]], "currents'_directions": {"[010]": [1.0, 0.0, 0.0], "[10-1]": [0.0, -1.0, 0.0]}, "atoms_A": [["Ir", 2.442, 4.22, 7.624], ["Ir", 0.814, 0.038, 7.633], ["Si", 2.442, 1.794, 7.68], ["Si", 2.442, 6.573, 8.169], ["Si", 0.814, 4.581, 9.218], ["Si", 0.814, 0.977, 9.785], ["Ir", 2.442, 2.717, 9.979], ["Ir", 0.814, 6.895, 9.984], ["Ir", 2.442, 0.461, 11.68], ["Ir", 0.814, 4.642, 11.679], ["Si", 2.442, 6.398, 11.879], ["Si", 2.442, 2.806, 12.413], ["Si", 0.814, 0.868, 13.387], ["Si", 0.814, 5.655, 13.921], ["Ir", 2.442, 7.411, 14.121], ["Ir", 0.814, 3.214, 14.12], ["Ir", 2.442, 5.158, 15.816], ["Ir", 0.814, 0.958, 15.821], ["Si", 2.442, 2.698, 16.015], ["Si", 2.442, 7.472, 16.582], ["Si", 0.814, 5.48, 17.631], ["Si", 0.814, 1.881, 18.12], ["Ir", 2.442, 3.637, 18.167], ["Ir", 0.814, -0.545, 18.176]], "their_moments_muB": [-0.01, 0.16, 0.0, 0.0, 0.0, 0.0, -0.01, 0.08, -0.01, -0.01, 0.0, 0.0, 0.0, 0.0, -0.01, -0.01, 0.08, -0.01, 0.0, 0.0, 0.0, 0.0, 0.16, -0.01]}, "notes_on_the_results": {"doubts": ["It has moments in r²SCAN, unlike the bulk in these runs. r²SCAN tends to overestimate a metal's moments, so they may be too large or spurious.", "The methods differ by over half on the largest moment, which is part of their spread."]}, "run_times": ["r²SCAN relaxation of a bulk crystal, in VASP, 2 runs (8 atoms): 68 to 396 s each on 16 vCPUs (AMD EPYC).", "r²SCAN bands of a bulk crystal, in VASP (8 atoms): 623 s on 32 vCPUs (AMD EPYC).", "PBEsol relaxation of a bulk crystal, in VASP, 2 runs (8 atoms): 51 to 245 s each on 16 vCPUs (AMD EPYC).", "PBEsol bands of a bulk crystal, in VASP (8 atoms): 391 s on 32 vCPUs (AMD EPYC).", "RPBE relaxation of a bulk crystal, in VASP, 2 runs (8 atoms): 37 to 242 s each on 16 vCPUs (AMD EPYC).", "RPBE bands of a bulk crystal, in VASP (8 atoms): 320 s on 32 vCPUs (AMD EPYC).", "PBEsol bands with spin–orbit coupling of a bulk crystal, in VASP (8 atoms): 1,345 s on 32 vCPUs (Intel Xeon).", "PBEsol relaxation of a film, in VASP, 2 runs (24 atoms): 600 to 990 s each on 32 vCPUs (AMD EPYC).", "r²SCAN relaxation of a film, in VASP, 2 runs (24 atoms): 634 to 914 s each on 32 vCPUs (AMD EPYC, Intel Xeon).", "r²SCAN single point of a film, in VASP, 3 runs (24 atoms): 952 to 1,746 s each on 32 vCPUs (AMD EPYC, Intel Xeon).", "r²SCAN bands of a film, in VASP (24 atoms): 5,482 s on 32 vCPUs (AMD EPYC).", "r²SCAN single point of a bulk crystal, in VASP (8 atoms): 359 s on 16 vCPUs (AMD EPYC).", "PBEsol bands of a film, in VASP (24 atoms): 1,906 s on 32 vCPUs (AMD EPYC).", "PBEsol single point of a film, in VASP (24 atoms): 677 s on 32 vCPUs (Intel Xeon).", "PBEsol single point of a bulk crystal, in VASP (8 atoms): 222 s on 16 vCPUs (AMD EPYC).", "RPBE bands of a film, in VASP (24 atoms): 1,991 s on 32 vCPUs (AMD EPYC).", "RPBE single point of a film, in VASP (24 atoms): 740 s on 32 vCPUs (AMD EPYC).", "RPBE single point of a bulk crystal, in VASP (8 atoms): 170 s on 16 vCPUs (AMD EPYC).", "PBEsol bands with spin–orbit coupling of a film, in VASP (24 atoms): 2,178 s on 32 vCPUs (AMD EPYC)."]}